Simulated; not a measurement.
{"formula": "LaCu3Mn4O12", "space_group": "Im-3", "property": "band gap", "method": {"name": "HSE06, without phonons or spin–orbit coupling", "program": "dft", "known_error": "In our tests HSE06 and r²SCAN disagreed on which magnets are half-metals, as on Co₂MnSi and Co₂FeSi, and we have no test of one spin's gap against measurement."}, "notes": ["HSE06 exaggerates a metal's splitting of the spins, and can make a half-metal of one that really has no such gap, or no moments.", "The calculation keeps the crystal's symmetry, so it could miss a gap that needs orbitals or charges to order, or atoms to pair.", "The remaining notes are on the crystal's structure and ground state.", "r²SCAN binds monovalent Cu in oxides too weakly against divalent Cu and the metal, by about 0.1 eV for each Cu atom in our test against measurement. So it makes Cu₂O unstable against CuO and Cu, though the real one is stable.", "r²SCAN+U can choose the wrong magnetic order, or give one to a crystal that really has none."], "caution": "The crystal's structure or ground state is in some doubt; see the notes after the results.", "values": {"band_gap_eV": 0.0, "gap_of_one_spin_eV": 3.23, "sizes_of_the_largest_moments_within_atomic_spheres_μB": {"Mn": 2.93, "Cu": 0.73}}, "structure": {"cell": {"a": 7.319}, "sites": [["La", "2a", 0, 0, 0], ["Cu", "6b", 0, 0.5, 0.5], ["Mn", "8c", 0.25, 0.25, 0.25], ["O", "24g", 0, 0.181, 0.3027]], "relaxed_in": "r²SCAN+U (U = 1.7 eV on Mn)", "starting_structure": "a calculated one from the Alexandria database"}, "ground_state": {"method": "r²SCAN+U", "program": "dft", "energy_above_hull_meV_per_atom": 5, "band_gap_eV": 0.0, "magnetic_order": "ferrimagnetic"}, "notes_on_the_results": {"notes": ["It is a half-metal in HSE06: the minority spin has a gap of 3.23 eV, with the Fermi level about 1.6 eV above the gap's lower edge.", "In r²SCAN+U it is a half-metal too.", "The remaining notes are on the crystal's structure and ground state.", "The crystal comes out as a metal with its U, which suits insulators: a U favours moments, and an order of charges or orbitals that would open a gap can be missed."]}, "run_times": {"this_property": ["HSE06 single point with band energies, 2 runs (20 atoms, 5×5×5 k-mesh, bands at 5 k-points, spin-polarised): 82 to 92 s each on 16 vCPUs (AMD EPYC).", "PBEsol+U single point, 6 runs (20 atoms, 3×3×3 k-mesh, spin-polarised): 8 to 13 s each on 4 vCPUs (AMD EPYC), summing to 61 s.", "PBEsol+U search for the lowest filling of the orbitals (20 atoms, 3×3×3 k-mesh, spin-polarised, light settings): 10 s on 4 vCPUs (AMD EPYC).", "Together these used 51 vCPU-minutes."]}}